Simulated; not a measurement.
{"material": "amorphous AlYO₃ on monolayer MoS₂", "family": "amorphous insulators on monolayer channels", "design": {"channel": "MoS2", "host": "Y", "guest": "Al", "share": 0.5, "nitrogen": 0}, "what": "one periodic stack of amorphous AlYO₃ and monolayer MoS₂, with two interfaces", "formula": "Al24Mo12Y24H8O76S24", "method": "A stack is periodic, with one perfect trigonal prismatic sheet of 12 formula units between the two faces of a film of the insulator. The film was melted and quenched alone by the learned potential PET-MAD, with every mass set to 25 u, and four hydrogens on each face, which extra anions balance (two H₂O in an oxide). Restraints kept it within 21 Å, the anions apart, and each hydrogen on an anion near its face. That potential, with D3's dispersion, laid the sheet on the film and set the stack's height. Then r²SCAN+rVV10 relaxed its atoms for up to about eight steps at Γ, and r²SCAN at one other k-point lined up the sheet and the film's middle by the potentials at their atoms. The insulator's edges are medians over 6 cells of the glass alone, which PET-MAD quenched and r²SCAN relaxed. They are from PBE0 with 1/ε∞ of exact exchange, in one snapshot of PET-MAD's zero-point and 300 K vibrations. The sheet is cut from the 2H crystal, as r²SCAN+rVV10 relaxes that. Its edges are the free sheet's in HSE06, each moved as spin–orbit coupling moves r²SCAN's. The code is our DFT code, but for the crystal, the spin–orbit shifts and the glass's ε∞, which are VASP's.", "check_against_measurements": {"summary": "This method failed its check, against 20 barriers for holes by photoemission on MoS₂ and WS₂ of one or more layers. A change of insulator was 1.31 eV off (root mean square), where 0.5 was allowed and predicting no change gives 1.28. The values were 1.0 eV off, and the worst, one each of TiO₂ and ZnO, 2.5 eV. Three changes of channel on silica were 0.95 eV off, against 0.57. Six conduction edges by internal photoemission were from 0.4 eV too low to 1.4 eV too high. These figures are from before hydrogen was tethered to the anions in the melt. The channel's gap, which the barrier for electrons subtracts, is unchecked, as are the density, the permittivity and the bonds.", "properties": {}}, "caveats": ["The barriers rest on the dipoles of the film's faces, which the potential and the assumed amount of hydrogen set, and the standard errors leave that out. The potential feels no long-range field, and nothing keeps a film unpolarised. So a stack's barriers are for the film's middle, between faces whose own can differ by 2 eV. An insulator that is grown on a sheet may meet it quite differently, and its screening of the sheet's gap isn't included.", "A stack has a gap if r²SCAN gives it over 0.3 eV at its one k-point. The others are averaged in, and the mean is unsound if they are the majority.", "By our own rule, a cell is partly crystallised if its cations' strongest Bragg peak is over half a perfect crystal's. Glassy ones have 0.15 to 0.4 of it, and some lie between.", "The hybrid's gaps of these glasses can miss those of real films by about 2 eV either way. Silica's is 9.9 eV against a measured 8.9 (Afanas'ev and Stesmans, 2000).", "The quick quench leaves defects in some films, such as molecules of water, or silicon with under four anions."], "against_photoemission": "This very pair wasn't compared. In the check's Al₂O₃ on monolayer MoS₂, the insulator's conduction edge over the channel's valence edge is 0.31 eV above one group's measured value, and the barrier for holes is 0.61 eV below one group's measured value. In the check's Al₂O₃ on multilayer MoS₂, the barrier for holes is within 0.1 eV of the median of 2 series of measurements (whose values span 0.0 eV). In the check's Al₀.₅₇Hf₀.₄₃O₁.₇₂ on multilayer MoS₂, the barrier for holes is 0.18 eV below one group's measured value. In the check's Al₀.₇₁Hf₀.₂₉O₁.₆₅ on multilayer MoS₂, the barrier for holes is 0.25 eV below one group's measured value. This design may miss by another amount.", "this_stack": {"electron_barrier_ev": 3.609, "hole_barrier_ev": 0.72, "r2scan_gap_at_one_k_point_ev": 1.129}, "mean_of_all_stacks": {"electron_barrier_ev": 3.082, "hole_barrier_ev": 1.247, "percent_with_a_gap": 100.0}, "partly_crystallised": false, "strongest_bragg_peak_of_the_cations": 0.226, "closest_pair_across_without_hydrogen": {"atoms": "S–O", "angstrom": 2.94}, "hydrogens_on_no_anion": 0, "oxygens_with_two_or_more_hydrogens": 0, "quench_ps": 14.4, "structure_from_learned_potential": {"lattice_angstrom": [[11.0, 0.0, 0.0], [-5.5, 9.526, 0.0], [0.0, 0.0, 24.945]], "sites_fractional": [["Mo", 0.1595, 0.6695, 0.0478], ["S", 0.8241, 0.3348, 0.9866], ["S", 0.8258, 0.3361, 0.1102], ["Mo", 0.3261, 0.0022, 0.0475], ["S", 0.9927, 0.669, 0.9857], ["S", 0.9927, 0.6686, 0.1103], ["Mo", 0.1606, 0.169, 0.0479], ["S", 0.8282, 0.8369, 0.9866], ["S", 0.8259, 0.8355, 0.1103], ["Mo", 0.3267, 0.5018, 0.0472], ["S", 0.9946, 0.1698, 0.9857], ["S", 0.9943, 0.1699, 0.1104], ["Mo", 0.4917, 0.835, 0.0475], ["S", 0.1606, 0.5031, 0.9861], ["S", 0.1611, 0.5031, 0.11], ["Mo", 0.4932, 0.3355, 0.0476], ["S", 0.1594, 0.002, 0.9856], ["S", 0.1605, 0.0032, 0.1105], ["Mo", 0.6598, 0.6682, 0.0476], ["S", 0.3264, 0.335, 0.9852], ["S", 0.3271, 0.3364, 0.1099], ["Mo", 0.8281, 0.0034, 0.048], ["S", 0.4939, 0.6694, 0.9846], ["S", 0.4926, 0.6678, 0.1094], ["Mo", 0.6577, 0.1687, 0.0483], ["S", 0.3254, 0.8353, 0.985], ["S", 0.3262, 0.8362, 0.1097], ["Mo", 0.8259, 0.5031, 0.0479], ["S", 0.4935, 0.1693, 0.9853], ["S", 0.4921, 0.169, 0.1101], ["Mo", 0.9942, 0.8356, 0.0484], ["S", 0.66, 0.5023, 0.9852], ["S", 0.6593, 0.5023, 0.1101], ["Mo", 0.9936, 0.3358, 0.048], ["S", 0.6598, 0.0026, 0.986], ["S", 0.6604, 0.0031, 0.1095], ["Y", 0.5768, 0.8093, 0.6964], ["O", 0.1656, 0.9652, 0.8442], ["Al", 0.6372, 0.119, 0.6838], ["O", 0.2242, 0.8375, 0.7631], ["O", 0.3866, 0.6641, 0.7374], ["O", 0.3975, 0.2021, 0.8272], ["Y", 0.1026, 0.3613, 0.8128], ["O", 0.7526, 0.6558, 0.5697], ["O", 0.4863, 0.3896, 0.587], ["O", 0.6935, 0.8609, 0.7773], ["Y", 0.3551, 0.6813, 0.5598], ["Y", 0.7577, 0.2199, 0.8664], ["Al", 0.814, 0.8378, 0.4256], ["O", 0.0358, 0.5934, 0.5192], ["Y", 0.1939, 0.4908, 0.6803], ["O", 0.0887, 0.5164, 0.7508], ["Y", 0.1725, 0.1002, 0.4736], ["Al", 0.4776, 0.7705, 0.273], ["Y", 0.4528, 0.5292, 0.458], ["Al", 0.176, 0.6655, 0.7924], ["O", 0.8258, 0.9812, 0.3876], ["Al", 0.2217, 0.1415, 0.8109], ["Al", 0.153, 0.7666, 0.4936], ["O", 0.2332, 0.247, 0.3126], ["O", 0.9082, 0.9663, 0.2856], ["O", 0.8724, 0.2239, 0.5365], ["O", 0.5574, 0.63, 0.8236], ["O", 0.093, 0.2716, 0.7228], ["Al", 0.3924, 0.5845, 0.797], ["O", 0.506, 0.4543, 0.3586], ["Y", 0.8967, 0.0629, 0.7604], ["Al", 0.7612, 0.7441, 0.798], ["Al", 0.4231, 0.0438, 0.5], ["Al", 0.7217, 0.79, 0.5453], ["O", 0.0122, 0.1758, 0.4567], ["Y", 0.1554, 0.0056, 0.2941], ["O", 0.4944, 0.8397, 0.2105], ["O", 0.796, 0.9158, 0.5981], ["O", 0.8571, 0.332, 0.4354], ["O", 0.1708, 0.8425, 0.2276], ["Y", 0.9631, 0.5593, 0.6064], ["O", 0.364, 0.0588, 0.4354], ["O", 0.4178, 0.5989, 0.6357], ["Y", 0.3132, 0.4774, 0.3345], ["Al", 0.1653, 0.1722, 0.6955], ["O", 0.8153, 0.0451, 0.873], ["Al", 0.7855, 0.0013, 0.3198], ["O", 0.2809, 0.2972, 0.6478], ["Al", 0.8873, 0.8668, 0.6448], ["Al", 0.1227, 0.9596, 0.58], ["O", 0.3306, 0.8579, 0.5201], ["O", 0.1313, 0.1236, 0.5651], ["O", 0.7008, 0.1811, 0.6204], ["O", 0.7484, 0.5882, 0.7709], ["O", 0.0143, 0.3942, 0.6278], ["O", 0.3662, 0.1557, 0.528], ["O", 0.7595, 0.4127, 0.5526], ["O", 0.986, 0.3791, 0.8821], ["O", 0.11, 0.4047, 0.3778], ["Al", 0.1559, 0.7163, 0.275], ["Al", 0.7233, 0.2386, 0.5549], ["O", 0.31, 0.7257, 0.2984], ["O", 0.033, 0.5327, 0.2679], ["Al", 0.0666, 0.8267, 0.7976], ["O", 0.9393, 0.8642, 0.776], ["Y", 0.8485, 0.4359, 0.7643], ["O", 0.6037, 0.8845, 0.3204], ["Y", 0.0626, 0.3869, 0.4768], ["O", 0.5596, 0.0108, 0.8425], ["O", 0.6031, 0.1168, 0.5104], ["Al", 0.4466, 0.4565, 0.645], ["Al", 0.9222, 0.6982, 0.3565], ["Y", 0.9047, 0.1587, 0.6191], ["O", 0.544, 0.469, 0.7015], ["O", 0.8624, 0.1812, 0.3203], ["O", 0.3523, 0.0465, 0.3218], ["O", 0.5447, 0.7072, 0.5259], ["O", 0.6946, 0.356, 0.8309], ["O", 0.996, 0.0374, 0.6732], ["O", 0.131, 0.0362, 0.3829], ["O", 0.7527, 0.0502, 0.6939], ["O", 0.1021, 0.8874, 0.5163], ["O", 0.4735, 0.9566, 0.6924], ["O", 0.2293, 0.0976, 0.7422], ["Y", 0.6184, 0.8534, 0.8619], ["Y", 0.9209, 0.3868, 0.3475], ["O", 0.6464, 0.7152, 0.3982], ["O", 0.5468, 0.9394, 0.4206], ["O", 0.8412, 0.5194, 0.3698], ["O", 0.0869, 0.7802, 0.3241], ["Y", 0.387, 0.2242, 0.3732], ["O", 0.8414, 0.5282, 0.6809], ["O", 0.8723, 0.2474, 0.7912], ["Al", 0.7263, 0.5841, 0.7002], ["O", 0.3215, 0.4018, 0.7957], ["Y", 0.7634, 0.0834, 0.4622], ["O", 0.271, 0.5046, 0.5102], ["O", 0.6221, 0.2234, 0.7331], ["O", 0.0181, 0.8225, 0.6262], ["O", 0.0738, 0.1529, 0.8262], ["Y", 0.4523, 0.0634, 0.7839], ["O", 0.1494, 0.7276, 0.4267], ["O", 0.2012, 0.6838, 0.6328], ["O", 0.7472, 0.7476, 0.6841], ["Al", 0.3206, 0.2117, 0.5876], ["O", 0.2768, 0.6205, 0.8347], ["O", 0.7828, 0.7767, 0.8691], ["O", 0.8004, 0.708, 0.3132], ["O", 0.6248, 0.4854, 0.4797], ["Al", 0.5503, 0.804, 0.3881], ["O", 0.0193, 0.6565, 0.8171], ["Y", 0.0495, 0.1767, 0.3711], ["Y", 0.3219, 0.8805, 0.3822], ["O", 0.2767, 0.0478, 0.6229], ["O", 0.3917, 0.6455, 0.3957], ["Y", 0.5368, 0.4141, 0.7985], ["O", 0.2952, 0.3104, 0.4303], ["O", 0.7989, 0.8962, 0.4883], ["O", 0.5042, 0.6287, 0.2876], ["Y", 0.2492, 0.8763, 0.6735], ["Al", 0.6266, 0.6191, 0.3334], ["Al", 0.6438, 0.4818, 0.5495], ["Y", 0.8394, 0.5252, 0.4584], ["O", 0.9046, 0.7484, 0.4223], ["H", 0.5737, 0.8636, 0.188], ["H", 0.8646, 0.8609, 0.2911], ["H", 0.9916, 0.497, 0.2334], ["H", 0.2337, 0.868, 0.1975], ["H", 0.914, 0.0716, 0.8731], ["H", 0.18, 0.9597, 0.882], ["H", 0.8756, 0.8438, 0.8809], ["H", 0.0279, 0.4537, 0.9078]]}, "structure_after_r2scan": {"lattice_angstrom": [[11.0, 0.0, 0.0], [-5.5, 9.526, 0.0], [0.0, 0.0, 24.945]], "sites_fractional": [["Mo", 0.1474, 0.7157, 0.0419], ["S", 0.8127, 0.3818, 0.9806], ["S", 0.8146, 0.3835, 0.1054], ["Mo", 0.3146, 0.0493, 0.0422], ["S", 0.9805, 0.7162, 0.9795], ["S", 0.9813, 0.7152, 0.1051], ["Mo", 0.1478, 0.216, 0.0425], ["S", 0.8164, 0.885, 0.9811], ["S", 0.8135, 0.8811, 0.1054], ["Mo", 0.314, 0.5489, 0.0405], ["S", 0.9812, 0.2159, 0.9803], ["S", 0.9822, 0.2168, 0.1057], ["Mo", 0.4808, 0.8823, 0.0414], ["S", 0.1456, 0.5484, 0.9791], ["S", 0.1494, 0.5499, 0.1044], ["Mo", 0.4809, 0.3827, 0.0419], ["S", 0.1473, 0.0491, 0.98], ["S", 0.1485, 0.0494, 0.1053], ["Mo", 0.6481, 0.7156, 0.0415], ["S", 0.3135, 0.3807, 0.9787], ["S", 0.3149, 0.3844, 0.1042], ["Mo", 0.8156, 0.0501, 0.0433], ["S", 0.4826, 0.7173, 0.9778], ["S", 0.48, 0.7141, 0.1029], ["Mo", 0.6467, 0.2163, 0.0433], ["S", 0.3136, 0.8826, 0.9789], ["S", 0.3154, 0.8821, 0.1041], ["Mo", 0.814, 0.5498, 0.0423], ["S", 0.4815, 0.2157, 0.9795], ["S", 0.4798, 0.2164, 0.1052], ["Mo", 0.9815, 0.8822, 0.043], ["S", 0.6479, 0.5487, 0.979], ["S", 0.647, 0.5496, 0.1047], ["Mo", 0.9811, 0.3824, 0.0425], ["S", 0.6498, 0.0517, 0.9804], ["S", 0.6462, 0.048, 0.105], ["Y", 0.567, 0.772, 0.701], ["O", 0.1813, 0.9857, 0.8497], ["Al", 0.6277, 0.0724, 0.6785], ["O", 0.2319, 0.8302, 0.7661], ["O", 0.3775, 0.6317, 0.7448], ["O", 0.4068, 0.2131, 0.8396], ["Y", 0.0845, 0.3468, 0.8146], ["O", 0.7649, 0.6377, 0.5676], ["O", 0.4921, 0.3788, 0.5914], ["O", 0.7033, 0.8351, 0.7803], ["Y", 0.364, 0.6714, 0.5624], ["Y", 0.7482, 0.1977, 0.8647], ["Al", 0.8192, 0.822, 0.4252], ["O", 0.034, 0.5781, 0.5195], ["Y", 0.1854, 0.4808, 0.6837], ["O", 0.0657, 0.5064, 0.7539], ["Y", 0.1787, 0.0877, 0.4759], ["Al", 0.4858, 0.7587, 0.2716], ["Y", 0.4561, 0.5174, 0.4589], ["Al", 0.1602, 0.6518, 0.7981], ["O", 0.8347, 0.9664, 0.3872], ["Al", 0.2371, 0.1743, 0.8166], ["Al", 0.156, 0.7521, 0.4958], ["O", 0.2388, 0.233, 0.3139], ["O", 0.9174, 0.9521, 0.2844], ["O", 0.8813, 0.2121, 0.5367], ["O", 0.5297, 0.6128, 0.8408], ["O", 0.0987, 0.2648, 0.7265], ["Al", 0.3729, 0.5592, 0.8073], ["O", 0.5088, 0.4413, 0.3578], ["Y", 0.9015, 0.0467, 0.758], ["Al", 0.799, 0.7467, 0.7984], ["Al", 0.4284, 0.0302, 0.5026], ["Al", 0.7342, 0.7743, 0.5458], ["O", 0.0189, 0.1618, 0.4577], ["Y", 0.1633, 0.9932, 0.2973], ["O", 0.5044, 0.8365, 0.2097], ["O", 0.8195, 0.9043, 0.5965], ["O", 0.8618, 0.315, 0.4354], ["O", 0.1826, 0.8305, 0.2283], ["Y", 0.9572, 0.5471, 0.6062], ["O", 0.3683, 0.0455, 0.4382], ["O", 0.4142, 0.585, 0.6398], ["Y", 0.318, 0.4657, 0.3332], ["Al", 0.1756, 0.1667, 0.7], ["O", 0.8141, 0.0333, 0.8788], ["Al", 0.7951, 0.9867, 0.3196], ["O", 0.2836, 0.2834, 0.6499], ["Al", 0.8985, 0.8573, 0.6479], ["Al", 0.1288, 0.9466, 0.5825], ["O", 0.3344, 0.8442, 0.5231], ["O", 0.139, 0.1115, 0.5676], ["O", 0.7011, 0.148, 0.6179], ["O", 0.7515, 0.5793, 0.7743], ["O", 0.9985, 0.3739, 0.6348], ["O", 0.3747, 0.1423, 0.532], ["O", 0.758, 0.3912, 0.5535], ["O", 0.9644, 0.3779, 0.8816], ["O", 0.1168, 0.3915, 0.3785], ["Al", 0.1612, 0.7017, 0.2763], ["Al", 0.7281, 0.2198, 0.5548], ["O", 0.3156, 0.706, 0.296], ["O", 0.0356, 0.5188, 0.2691], ["Al", 0.0956, 0.8426, 0.8051], ["O", 0.9663, 0.8672, 0.7761], ["Y", 0.8166, 0.3767, 0.7501], ["O", 0.6126, 0.8718, 0.319], ["Y", 0.0691, 0.3741, 0.4767], ["O", 0.5529, 0.9936, 0.8416], ["O", 0.6093, 0.1001, 0.5094], ["Al", 0.4456, 0.4438, 0.6484], ["Al", 0.9267, 0.6809, 0.357], ["Y", 0.9111, 0.1426, 0.6178], ["O", 0.5392, 0.4676, 0.7077], ["O", 0.8716, 0.1664, 0.3198], ["O", 0.3613, 0.0362, 0.3238], ["O", 0.5531, 0.6904, 0.5306], ["O", 0.6774, 0.3202, 0.8209], ["O", 0.0076, 0.0277, 0.6774], ["O", 0.1384, 0.0229, 0.3847], ["O", 0.7507, 0.017, 0.6933], ["O", 0.1068, 0.8738, 0.5188], ["O", 0.4695, 0.909, 0.682], ["O", 0.2533, 0.1155, 0.7502], ["Y", 0.6214, 0.8389, 0.8605], ["Y", 0.925, 0.3699, 0.3485], ["O", 0.652, 0.7013, 0.3971], ["O", 0.5548, 0.9257, 0.4196], ["O", 0.8459, 0.5027, 0.3708], ["O", 0.0935, 0.7656, 0.3257], ["Y", 0.3938, 0.2138, 0.3754], ["O", 0.821, 0.5029, 0.6786], ["O", 0.8597, 0.2174, 0.7896], ["Al", 0.7219, 0.5714, 0.7035], ["O", 0.31, 0.3751, 0.8072], ["Y", 0.7706, 0.0695, 0.4617], ["O", 0.2764, 0.4969, 0.5112], ["O", 0.6118, 0.1809, 0.7256], ["O", 0.0248, 0.8082, 0.629], ["O", 0.0654, 0.1437, 0.8293], ["Y", 0.4543, 0.0796, 0.789], ["O", 0.1601, 0.7177, 0.429], ["O", 0.1923, 0.6615, 0.6341], ["O", 0.7558, 0.7379, 0.6857], ["Al", 0.3276, 0.198, 0.5912], ["O", 0.2453, 0.5849, 0.8385], ["O", 0.7926, 0.76, 0.8697], ["O", 0.806, 0.6907, 0.313], ["O", 0.624, 0.4668, 0.4807], ["Al", 0.5565, 0.7904, 0.3866], ["O", 0.0424, 0.681, 0.8348], ["Y", 0.057, 0.1642, 0.3721], ["Y", 0.3307, 0.8703, 0.385], ["O", 0.2812, 0.0332, 0.6271], ["O", 0.3977, 0.633, 0.3946], ["Y", 0.5451, 0.4248, 0.813], ["O", 0.3022, 0.2978, 0.4332], ["O", 0.801, 0.8788, 0.4876], ["O", 0.5115, 0.616, 0.2855], ["Y", 0.2503, 0.8547, 0.6747], ["Al", 0.6316, 0.6049, 0.3325], ["Al", 0.6447, 0.4633, 0.5506], ["Y", 0.8396, 0.5073, 0.4596], ["O", 0.9078, 0.7306, 0.4227], ["H", 0.5909, 0.9175, 0.1991], ["H", 0.8742, 0.8473, 0.289], ["H", 0.9922, 0.4834, 0.2349], ["H", 0.2632, 0.865, 0.2052], ["H", 0.9126, 0.0607, 0.872], ["H", 0.2354, 0.9875, 0.8802], ["H", 0.8832, 0.8199, 0.8855], ["H", 0.9927, 0.4763, 0.8846]]}, "definitions": "The barrier for holes is the channel's valence edge less the insulator's, and that for electrons is the insulator's conduction edge less the channel's. By our own rule, the glass's valence edge passes over one filled level for every 20 anions, which in oxides usually puts it 0.2 to 0.7 eV under the highest, and with nitrogen can put it further. Its conduction edge passes over up to as many empty levels that are spread over fewer than ten atoms.", "run_times": ["r²SCAN and HSE06 on the channel in our DFT code, 2 runs (3 to 12 atoms): 8 to 30 s each on 16 vCPUs (AMD EPYC, Intel Xeon).", "melt, quench and vibrations of the glass with PET-MAD, 6 runs (110 atoms): 1,494 to 2,301 s each on 4 vCPUs (AMD EPYC).", "r²SCAN relaxation of the glass in our DFT code, 6 runs (110 atoms): 90 to 662 s each on 16 vCPUs (AMD EPYC, Intel Xeon).", "levels of the glass in our DFT code, once with HSE06 and twice with dielectric-dependent PBE0, 6 runs (110 atoms): 173 to 328 s each on 16 vCPUs (AMD EPYC, Intel Xeon).", "melt and quench of the film with PET-MAD, 16 runs (132 atoms): 1,125 to 2,177 s each on 4 vCPUs (AMD EPYC, Intel Xeon).", "relaxation of the sheet on the film with PET-MAD and D3, 16 runs (168 atoms): 234 to 1,370 s each on 4 vCPUs (AMD EPYC, Intel Xeon).", "r²SCAN+rVV10 relaxation of the stack in our DFT code, 16 runs (168 atoms): 54 to 119 s each on 16 vCPUs (AMD EPYC)."]}